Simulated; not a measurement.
{"formula": "Tb3Cu3Sb4", "space_group": "I-43d", "property": "lattice thermal conductivity", "of": {"temperature_K": 300}, "method": {"name": "the phonons' Boltzmann equation with three-phonon, four-phonon and isotope scattering, and wave-like tunnelling between branches, on forces from r²SCAN", "program": "Our DFT code, phono3py 4.13 and FourPhonon 1.3, with our own scripts for the force constants", "known_error": "In our test of r²SCAN near 300 K on 44 crystals that are bonded in three dimensions, it lay typically 13% above single crystals' measured values and 50% above polycrystals', and one in ten was off by a factor of 2."}, "notes": ["The crystal is taken as perfectly ordered, and any mixing of its elements on one kind of site, as in a solid solution, would usually lower the conductivity, and greatly if their masses differ widely.", "The conductivity is a mean over directions, for the perfect lattice as it is at 0 K, whether or not that survives to this temperature.", "The force constants were fitted to the forces in 50 randomly displaced supercells, with Born charges found by perturbation theory in our DFT code with r²SCAN.", "The strongest bonds set the cubic forces' share, which says little of a loosely held atom.", "The carriers' medians are weighted by the heat that each mode carries, and that of the free path needn't be the product of the other two. These medians follow whichever modes still carry the heat, so more scattering can raise them.", "Branches are counted from the lowest at each wavevector.", "The phonons' mesh has 343 wavevectors, and a listed mode's share of the heat is that of all its equivalent wavevectors together. The modes nearest Γ also stand for the longer waves that the mesh misses, so their shares, and those of the lowest frequencies, depend on the mesh.", "Tunnelling between branches is in the conductivity, and is left out of the shares of the heat and of the medians.", "The 4f levels of Tb, which scatter phonons and hold heat in a real crystal, are left out.", "Wavevectors q are in the reciprocal axes of the conventional cell.", "Our tests of these vibrations against measurement had no crystal with a partly filled 4f shell in the core.", "The values leave out spin–orbit coupling.", "The remaining notes are on the crystal's structure and ground state.", "Tb is calculated as trivalent, with its 4f electrons held in the core, so their moment and levels are left out. Its PAW file is pslibrary's, regenerated with an added f projector that was set by agreement with VASP.", "With spin–orbit coupling a gap in r²SCAN is usually too narrow, so it needn't be nearer the real one than the gap without.", "The ground state's values with spin–orbit coupling are our DFT code's without it, plus the changes that VASP finds in r²SCAN, since our DFT code can't add it with our PAW files that hold 4f electrons in the core."], "caution": "The crystal's structure or ground state is in some doubt; see the notes after the results.", "structure": {"cell": {"a": 9.564}, "sites": [["Tb", "12a", 0.375, 0, 0.25], ["Cu", "12b", 0.875, 0, 0.25], ["Sb", "16c", 0.0787, 0.0787, 0.0787]], "relaxed_in": "r²SCAN", "starting_structure": "a calculated one from the Materials Project"}, "values": {"conductivity_W_per_m_K": 2.2, "isotopically_pure_conductivity_W_per_m_K": 2.2, "conductivity_in_100_nm_grains_W_per_m_K": 1.5, "frequency_below_which_heat_is_carried_in_100_nm_grains_cm-1": {"50%": 49, "90%": 124}, "percent_of_heat_by_the_lowest_three_branches_in_100_nm_grains": 62, "lattice_thermal_diffusivity_mm2_per_s": 1.2, "isochoric_heat_capacity_MJ_per_m3_K": 1.83, "heat_carriers": {"median_free_path_nm": 33, "median_speed_km_per_s": 2.2, "median_lifetime_ps": 11, "percent_of_heat_capacity_that_carries_half_the_heat": 0.51}, "frequency_below_which_heat_is_carried_cm-1": {"50%": 40, "90%": 112}, "percent_of_heat_by_frequency_cm-1": {"0 to 20": 22, "20 to 40": 28, "40 to 60": 24, "60 to 80": 7, "80 to 100": 6, "100 to 120": 5, "120 to 140": 6, "over 140": 2}, "percent_of_heat_by_branch": {"1": 25, "2": 25, "3": 24, "4": 3, "5": 0, "6": 0, "7 to 60": 23}, "modes_that_carry_the_most_heat": [{"branch": 1, "at": "q = (1/7, 1/7, 0)", "equivalent_wavevectors": 12, "frequency_cm-1": 18, "speed_km_per_s": 2.4, "lifetime_ps": 68, "percent_of_heat": 11.8}, {"branch": 3, "at": "q = (1/7, 1/7, 0)", "equivalent_wavevectors": 12, "frequency_cm-1": 29, "speed_km_per_s": 4.1, "lifetime_ps": 23, "percent_of_heat": 11.4}, {"branch": 2, "at": "q = (1/7, 1/7, 0)", "equivalent_wavevectors": 12, "frequency_cm-1": 18, "speed_km_per_s": 2.4, "lifetime_ps": 60, "percent_of_heat": 10.5}, {"branch": 3, "at": "q = (2/7, 1/7, 1/7)", "equivalent_wavevectors": 24, "frequency_cm-1": 50, "speed_km_per_s": 3.7, "lifetime_ps": 11, "percent_of_heat": 6.5}, {"branch": 2, "at": "q = (2/7, 1/7, 1/7)", "equivalent_wavevectors": 24, "frequency_cm-1": 30, "speed_km_per_s": 2.2, "lifetime_ps": 17, "percent_of_heat": 3.7}, {"branch": 3, "at": "q = (2/7, 0, 0)", "equivalent_wavevectors": 6, "frequency_cm-1": 41, "speed_km_per_s": 3.9, "lifetime_ps": 19, "percent_of_heat": 3.5}, {"branch": 1, "at": "q = (2/7, 1/7, 1/7)", "equivalent_wavevectors": 24, "frequency_cm-1": 29, "speed_km_per_s": 2.2, "lifetime_ps": 14, "percent_of_heat": 2.9}, {"branch": 2, "at": "q = (3/7, 2/7, 1/7)", "equivalent_wavevectors": 48, "frequency_cm-1": 43, "speed_km_per_s": 1.9, "lifetime_ps": 9.4, "percent_of_heat": 2.5}], "heat_capacity_weighted_anharmonic_linewidth_percent_of_frequency": 1.2, "cubic_forces_at_classical_thermal_displacements_percent_of_harmonic": 17, "four_phonon_percent_of_heat_carrying_phonons_scattering": 4, "tunnelling_percent_of_conductivity": 9}, "ground_state": {"method": "r²SCAN", "program": "our DFT code", "energy_above_hull_meV_per_atom": 0, "magnetic_order_without_4f_moments": "none"}, "notes_on_the_results": {"notes": ["The conductivity would be 4% higher without four-phonon scattering, and unchanged in the relaxation-time approximation.", "Our own correction for the longest sound waves, which phono3py's mesh samples poorly, gives 16% of the conductivity.", "The grains' walls are taken to scatter every phonon. The conductivity in grains includes 0.20 W/(m K) of tunnelling, which was calculated again with the walls' scattering added to the modes' widths.", "Tunnelling isn't calculated again for the mean values without four-phonon scattering and with one isotope of each element, but is held at 0.20 W/(m K).", "By the fitted force constants, the lowest optical mode at Γ is 65 cm⁻¹, with 79% of its kinetic energy on Tb and 16% on Sb; and the lowest mode of the waves that double the cell, at N, is 52 cm⁻¹, moving the atoms mostly across the wavevector, with 56% of its kinetic energy on Tb, 29% on Sb and 15% on Cu. A mode can be low because its atoms are heavy, so these shares needn't show which atom is held most loosely.", "A separate calculation of its harmonic spectrum, by frozen waves, found no imaginary mode at its own wavevectors.", "The remaining notes are on the crystal's structure and ground state.", "The ground state's band edges weren't searched for again with spin–orbit coupling, so its gap with that may be too wide.", "Without spin–orbit coupling, a narrow gap in r²SCAN of a compound of Sb, Te, Hg or Tl can be too wide as well as too narrow."]}, "run_times": {"this_property": ["Drawing of randomly displaced supercells: 1 s on 4 vCPUs (AMD EPYC).", "Our DFT code, r²SCAN single point, 54 runs: from 28 s (80 atoms, 2×2×2 k-mesh) to 6.4 min (100 atoms, 36 k-points) on 16 vCPUs, summing to 1.8 h.", "Our DFT code, r²SCAN DFPT permittivity and Born charges with their ground state (20 atoms, 5×5×5 k-mesh, 10×10×10 k-mesh for the field's response in a reduced basis): 3.7 min on 16 vCPUs (AMD EPYC).", "phono3py and FourPhonon, phonon Boltzmann transport with three-phonon scattering and randomly sampled four-phonon processes, after a fit of force constants to given forces (20 atoms, 343 three-phonon q-points): 69 s on 16 vCPUs (Intel Xeon).", "Together these used 29 vCPU-hours."]}}